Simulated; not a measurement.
{"formula": "Tl4BrCl3", "space_group": "Pmmm", "property": "refractive index and optical absorption", "method": {"name": "r²SCAN with spin–orbit coupling, by independent particles, with the shift that would give HSE06's gap without the coupling, and without excitons, local fields or phonons", "program": "dft", "known_error": "In our tests it missed 15 measured gaps of compounds of Tl, Pb or Bi by 0.4 eV on average, mostly too low, and eight refractive indices were 4% too high."}, "notes": ["Each transition is smeared by 0.1 eV, which limits how well an onset is placed.", "In our tests on five halides of Tl or Pb, HSE06's gap with the coupling was 0.4 to 1.0 eV narrower than the measured one.", "The remaining notes are on the crystal's structure and ground state.", "Without spin–orbit coupling, the gap in r²SCAN+rVV10 of a halide of Tl or Pb is typically about 10% too narrow.", "With spin–orbit coupling a gap in r²SCAN+rVV10 is usually too narrow, so it needn't be nearer the real one than the gap without."], "caution": "Some of these results are doubtful; see the notes after them.", "structure": {"cell": {"a": 3.839, "b": 5.429, "c": 10.822}, "sites": [["Tl", "1a", 0, 0, 0], ["Tl", "1c", 0, 0, 0.5], ["Tl", "2r", 0, 0.5, 0.2575], ["Br", "1f", 0.5, 0.5, 0], ["Cl", "1h", 0.5, 0.5, 0.5], ["Cl", "2s", 0.5, 0, 0.2532]], "relaxed_in": "r²SCAN+rVV10", "starting_structure": "a calculated one from the Materials Project"}, "values": {"refractive_index_at_long_wavelengths": 2.36, "electronic_permittivity": 5.58, "refractive_index_at_589_nm": 2.54, "refractive_index_at_589_nm_by_polarisation": {"along a": 2.54, "along b": 2.55, "along c": 2.54}, "birefringence_at_long_wavelengths": 0.002, "birefringence_at_589_nm": 0.009, "abbe_number": null, "onset_of_direct_absorption_at_1_per_μm_eV": 2.43, "onset_above_band_gap_eV": 0.58, "onset_of_direct_absorption_at_10_per_μm_eV": 3.61, "direct_absorption_at_589_nm_per_μm": 0.012, "efficiency_of_an_ideal_solar_cell_0.5_μm_thick_by_direct_absorption_percent": 10.7}, "ground_state": {"method": "r²SCAN+rVV10", "program": "dft", "energy_above_hull_meV_per_atom": 4, "magnetic_order": "none"}, "notes_on_the_results": {"notes": ["Every transition is moved up by 0.29 eV, which without the coupling would make the least direct gap 2.47 eV, as in HSE06. The coupling narrows r²SCAN's least direct gap by 0.48 eV, to 1.70 eV, which the shift makes 1.99 eV. It narrows r²SCAN's band gap by 0.63 eV, and the same change turns the 2.47 eV in HSE06 into 1.84 eV.", "Direct absorption that is under 1 per μm, but can still matter in a thick piece, begins at the least direct gap of 1.99 eV. The absorption at 589 nm is rough: near that height above the edge, a sum on this k-mesh without the coupling is up to 30% off the converged absorption. The absorption that is given below without the coupling is the converged one.", "Some polarisation reaches 1 per μm at 2.39 eV, and at 2.48 eV all of them do, a spread of 0.09 eV. By axis, it is first reached at 2.48 eV along a, 2.39 eV along b and 2.43 eV along c.", "Up to 9 eV, the mean ε₂, smoothed by 0.1 eV, has peaks of 11 at 5.0 eV, 8.5 at 6.4 eV and 4.0 at 8.1 eV.", "Light of 589 nm lies above the direct gap, so the index there is the real part of a complex one, which we haven't tested and which can change fast with the wavelength. The mean index rises by 0.1900 from 656 to 486 nm, for an Abbe number of 8.1, which doesn't count, since the crystal absorbs at or near those wavelengths.", "Sunlight (AM1.5G) offers 18.5 mA/cm² above the band gap of 1.84 eV, of which a film 500 nm thick on a mirror, with no reflection at its front, absorbs 7.6 by direct transitions. With only the radiative loss of a perfect absorber with that gap, a film's efficiency would be 10.7%.", "Without the coupling, by the same functional and shift, absorption would reach 1 per μm at 2.63 eV, which is 0.16 eV above its band gap of 2.47 eV; the spread between polarisations would be 0.09 eV; the index at 589 nm would be 2.45; a film's efficiency would be 9.9%.", "The remaining notes are on the crystal's structure and ground state.", "An estimate puts this formula's other structure higher. It rests on a stored DFT result in the DFT code's r²SCAN, shifted by a fit to the scale of the DFT code's r²SCAN+rVV10. Only the shift depends on a structure that a learned potential relaxed."]}, "run_times": {"this_property": ["r²SCAN single point, 2 runs (8 atoms): 5 s (48 k-points) and 12 s (180 k-points) on 4 vCPUs.", "r²SCAN single point with band energies, 2 runs (8 atoms, 48 k-points): 9 s (bands at 84 k-points) and 9 s (bands at 15 k-points) on 4 vCPUs.", "HSE06 single point (8 atoms, 64 k-points): 11 s on 16 vCPUs (AMD EPYC).", "r²SCAN+SOC single point with band energies (8 atoms, 48 k-points, with a search for the band edges over many further k-points): 7 s on 16 vCPUs (AMD EPYC).", "r²SCAN+SOC single point with independent-particle optics (8 atoms, 64 k-points, 4,096-point k-mesh for the optics, 162 bands): 7.4 min on 16 vCPUs (AMD EPYC).", "r²SCAN single point with independent-particle optics (8 atoms, 64 k-points, 4,096-point k-mesh for the optics, 81 bands): 36 s on 16 vCPUs (AMD EPYC).", "r²SCAN single point with independent-particle optics (8 atoms, 72 k-points, 81 bands, k·p interpolation between the k-points): 44 s on 4 vCPUs (AMD EPYC).", "Together these used 2.3 vCPU-hours."]}}